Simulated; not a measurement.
{"formula": "ZnBeSe2", "space_group": "Pmn2_1", "property": "phonon spectrum", "method": {"name": "harmonic phonons by finite displacements in r²SCAN", "program": "The DFT code for the forces and phonopy 4.13 for the interpolation, with our own scripts for the force constants and sums", "known_error": "In our tests of r²SCAN on insulators without moments, the highest optical frequency at Γ, without any longitudinal shift, was typically 1.3% from the measured one (91 crystals) and the entropy at 298 K 1.2% (62), with nine in ten within about 6 and 4%, but one soft polar mode was 30% too low."}, "notes": ["The force constants are from frozen waves at 10 distinct wavevectors, on a superlattice that is at least 13 Å across.", "The LO–TO splitting is from Born charges and ε∞ found by perturbation theory with r²SCAN.", "The optical frequencies at Γ are without the shift of the longitudinal modes.", "The sums over the modes are given whether or not the crystal survives to each temperature, and leave out anharmonicity and thermal expansion.", "An instability between the calculated wavevectors could be missed, as could a weak one to a uniform strain.", "The Debye temperature is that of a Debye spectrum with the same mean frequency, and can lie far from the usual one, which rests on the sound waves.", "The dispersion's lines are in the reciprocal axes of the conventional cell, and run from Γ up to the wave that doubles the primitive cell. A point with * is interpolated, which is least sure for the lowest branches, and can make a real mode imaginary. At ζ = 0 the longitudinal modes have their shift for that direction.", "Wavevectors q are in the reciprocal axes of the conventional cell.", "The remaining notes are on the crystal's structure and ground state.", "The gap in r²SCAN is typically 20 to 30% too narrow, by our tests."], "structure": {"cell": {"a": 3.807, "b": 6.664, "c": 6.265}, "sites": [["Zn", "2a", 0, 0.0917, 0], ["Be", "2a", 0, 0.4218, 0.4977], ["Se", "2a", 0, 0.105, 0.3867], ["Se", "2a", 0, 0.435, 0.8619]], "relaxed_in": "r²SCAN", "starting_structure": "a calculated one from the Alexandria database"}, "values": {"has_imaginary_modes": false, "highest_frequency_cm-1": 522, "optical_frequencies_at_gamma_cm-1": [61, 72, 75, 109, 119, 120, 182, 189, 208, 216, 218, 221, 222, 225, 235, 378, 426, 441, 472, 494, 502], "highest_longitudinal_frequency_at_gamma_cm-1": 520, "frequencies_at_zone_boundary_cm-1": {"q = (0, 1/2, 0)": [50, 58, 68, 70, 70, 111, 118, 122, 131, 132, 174, 198, 217, 219, 220, 228, 240, 244, 374, 423, 440, 459, 515, 520], "q = (0, 0, 1/2)": [51, 51, 58, 58, 91, 91, 101, 101, 144, 144, 204, 204, 217, 217, 220, 220, 236, 236, 400, 400, 470, 470, 517, 517], "q = (0, 1/2, 1/2)": [65, 65, 83, 83, 102, 102, 111, 111, 152, 152, 166, 166, 219, 219, 224, 224, 244, 244, 397, 397, 454, 454, 521, 521], "q = (1/2, 1/2, 0)": [70, 70, 85, 85, 101, 101, 154, 154, 171, 171, 194, 194, 217, 217, 226, 226, 240, 240, 392, 392, 476, 476, 481, 481], "q = (1/2, 0, 1/2)": [70, 70, 99, 99, 121, 121, 135, 135, 182, 182, 185, 185, 220, 220, 224, 224, 242, 242, 389, 389, 453, 453, 506, 506], "q = (1/2, 1/2, 1/2)": [72, 72, 80, 80, 103, 103, 127, 127, 189, 189, 201, 201, 221, 221, 227, 227, 233, 233, 389, 389, 463, 463, 518, 518], "q = (1/2, 0, 0)": [85, 85, 98, 98, 121, 121, 151, 151, 166, 166, 183, 183, 214, 214, 226, 226, 245, 245, 391, 391, 465, 465, 472, 472]}, "dispersion_cm-1": {"(ζ, 0, 0)": {"ζ = 0": [0, 0, 0, 61, 72, 77, 109, 119, 119, 182, 189, 208, 216, 218, 222, 225, 234, 235, 378, 441, 472, 472, 494, 502], "ζ = 1/8*": [25, 32, 52, 75, 78, 94, 113, 118, 132, 180, 186, 202, 214, 217, 225, 230, 233, 237, 380, 434, 470, 474, 482, 496], "ζ = 1/4*": [49, 62, 91, 91, 92, 119, 123, 126, 155, 176, 177, 196, 212, 215, 226, 229, 240, 242, 380, 419, 464, 468, 475, 486], "ζ = 3/8*": [70, 85, 93, 100, 112, 121, 138, 150, 164, 170, 179, 188, 211, 217, 224, 228, 244, 244, 380, 405, 461, 469, 471, 478], "ζ = 1/2": [85, 85, 98, 98, 121, 121, 151, 151, 166, 166, 183, 183, 214, 214, 226, 226, 245, 245, 391, 391, 465, 465, 472, 472]}, "(0, ζ, 0)": {"ζ = 0": [0, 0, 0, 61, 72, 75, 109, 119, 120, 182, 191, 208, 216, 221, 222, 225, 235, 235, 378, 426, 441, 485, 502, 520], "ζ = 1/8*": [15, 17, 33, 62, 75, 78, 105, 120, 122, 175, 194, 201, 219, 220, 222, 225, 235, 237, 377, 425, 441, 481, 505, 520], "ζ = 1/4*": [32, 33, 64, 65, 73, 87, 101, 121, 126, 162, 190, 197, 218, 220, 221, 228, 236, 241, 376, 424, 440, 472, 509, 520], "ζ = 3/8*": [45, 47, 68, 70, 77, 95, 112, 122, 129, 146, 180, 198, 217, 219, 221, 229, 238, 244, 375, 423, 440, 463, 513, 520], "ζ = 1/2": [50, 58, 68, 70, 70, 111, 118, 122, 131, 132, 174, 198, 217, 219, 220, 228, 240, 244, 374, 423, 440, 459, 515, 520]}, "(0, 0, ζ)": {"ζ = 0": [0, 0, 0, 61, 72, 75, 111, 119, 119, 182, 189, 208, 216, 218, 221, 222, 235, 240, 378, 426, 472, 476, 494, 514], "ζ = 1/8*": [16, 17, 37, 61, 72, 77, 110, 116, 119, 186, 188, 206, 216, 219, 221, 222, 236, 239, 379, 424, 470, 477, 499, 514], "ζ = 1/4*": [31, 33, 59, 67, 72, 83, 108, 108, 115, 181, 193, 203, 216, 220, 220, 221, 236, 238, 384, 418, 467, 477, 507, 515], "ζ = 3/8*": [43, 47, 57, 65, 86, 92, 98, 109, 120, 165, 201, 204, 216, 219, 220, 221, 236, 237, 391, 410, 467, 474, 514, 517], "ζ = 1/2": [51, 51, 58, 58, 91, 91, 101, 101, 144, 144, 204, 204, 217, 217, 220, 220, 236, 236, 400, 400, 470, 470, 517, 517]}}, "density_of_states": {"bin_width_cm-1": 40, "percent_of_modes": [1, 11, 17, 9, 13, 23, 3, 0, 0, 5, 3, 9, 8, 0]}, "mean_frequency_cm-1": 231, "mean_frequency_by_element_cm-1": {"Zn": 156, "Be": 435, "Se": 166}, "debye_temperature_of_the_mean_frequency_K": 442, "widest_gap_cm-1": 129, "branch_groups": [{"branches": 18, "range_cm-1": [0, 245], "kinetic_energy_percent": {"Se": 65, "Zn": 33}}, {"branches": 6, "range_cm-1": [374, 522], "kinetic_energy_percent": {"Be": 94}}], "zero_point_energy_meV_per_atom": 42.9, "vibrational_free_energy_meV_per_atom": {"50 K": 42, "100 K": 39, "200 K": 24, "298 K": -2, "600 K": -120, "1000 K": -335}, "vibrational_entropy_J_per_K_mol_atoms": {"50 K": 2.9, "100 K": 9.2, "200 K": 20.5, "298 K": 28.8, "600 K": 45.1, "1000 K": 57.5}, "isochoric_heat_capacity_J_per_K_mol_atoms": {"50 K": 5.8, "100 K": 12.8, "200 K": 19.4, "298 K": 22.0, "600 K": 24.1, "1000 K": 24.6}, "isochoric_specific_heat_at_298_K_J_per_g_K": 0.378, "mean_on_site_force_constant_N_per_m": {"Zn": 114, "Be": 105, "Se": 153}, "rms_displacement_along_one_axis_at_298_K_Å": {"Zn": 0.102, "Be": 0.099, "Se": 0.085}, "rms_displacement_along_one_axis_at_0_K_Å": {"Zn": 0.047, "Be": 0.07, "Se": 0.04}, "rms_displacement_by_axis_at_298_K_Å": {"Zn": {"a": 0.104, "b": 0.098, "c": 0.104}, "Be": {"a": 0.101, "b": 0.098, "c": 0.098}, "Se": {"a": 0.086, "b": 0.083, "c": 0.084}}}, "ground_state": {"method": "r²SCAN", "program": "dft", "energy_above_hull_meV_per_atom": 33, "magnetic_order": "none"}, "notes_on_the_results": {"notes": ["The zone's boundary is listed only where a wave doubles the cell. The softest mode there has 50% of its kinetic energy on Se and 49% on Zn, and moves the atoms mostly along a."]}, "run_times": {"this_property": ["r²SCAN single point, 17 runs (8 atoms, 128 k-points): 13 to 20 s each on 4 vCPUs (AMD EPYC), summing to 5.0 min.", "r²SCAN single point, 72 runs: from 8 s (16 atoms, 64 k-points) to 30 s (32 atoms, 32 k-points) on 16 vCPUs, summing to 18 min.", "r²SCAN DFPT permittivity and Born charges with their ground state (8 atoms, 90 k-points, further k-points of its own for the field's response): 22 s on 16 vCPUs (AMD EPYC).", "phonopy, phonon spectrum and thermal properties from given force constants (8 atoms): 2 s on 4 vCPUs (AMD EPYC).", "phonopy, phonon density of states from given force constants (8 atoms): 1 s on 4 vCPUs (AMD EPYC).", "phonopy, phonon dispersion from given force constants (8 atoms): 2 s on 4 vCPUs (AMD EPYC).", "Together these used 5.3 vCPU-hours."]}}